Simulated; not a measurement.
{"material": "amorphous Si₈₈Mg₁₂ oxynitride with 87% N", "family": "silicate glasses and oxynitrides", "design": {"base": "Si", "second": "Mg", "second_percent": 12, "third": null, "third_percent": 0, "fourth": null, "fourth_percent": 0, "nitrogen": 87}, "nominal_atomic_percent": {"Mg": 5.19, "N": 49.34, "O": 7.37, "Si": 38.09}, "method": "One cell of this glass, which learned potentials quenched from the melt and DFT then relaxed. One cell's values scatter about the glass's. Springs kept the hot anions from pairing. So fast a quench leaves more disorder than a real glass has, and the composition may really crystallise or unmix. VASP then calculated the cells in r²SCAN+rVV10 at one k-point, without spin. A cell counts as relaxed if no force is over 0.15 eV/Å. A learned potential proposes how the ions follow a strain or a field, and directions in which it slides are pinned. That can leave one cell's modulus a fifth too high. The moduli are Voigt's averages, an upper bound. Neighbours are counted within 1.32 times the cation's usual distance to its three nearest anions, and their means are over the cations. The mean bond length averages each kind of bond's median. The formation energy is from the elements' crystals and molecules, whose runs had their own cutoff and k-meshes, with no correction. The electrons' responses are plain r²SCAN's. The spectrum is of independent electrons on a finer mesh, with the empty bands raised by HSE06's shift. Tauc's line is fitted where α is 30,000 to 200,000 per cm, and no gap is given where it ends well below the cells' lowest transitions. The index is at 633 nm, from ε∞ in a finite field, with that spectrum's dispersion.", "check_against_measurements": {"summary": "Against measurements on dense films and bulk glasses of oxides and oxynitrides, this method's mean error, and its root-mean-square error in a change, were: density 1% low and 5% (45 cases); Young's modulus 18% low and 21% (29 cases); index 1% high and 3% (34 cases); dielectric constant κ 3% low and 37% (76 cases); Tauc gap 13% low and 23% (31 cases, and 1 with no value). Over amorphous materials of all sorts, they were 1% high and 2% for 50 bond lengths, and 1% high and 13% for 53 coordination numbers. No formation energy or thermal conductivity was compared.", "properties": {"density": {"bar": "met", "least_change_taken_as_resolved": "12%"}, "Young's modulus": {"bar": "missed, with an error in a change of 21% (23% among films), against a bar of 11% and 64% for predicting no change", "least_change_taken_as_resolved": "26%"}, "refractive index": {"bar": "missed, with an error in a change of 4.1% among films, against a bar of 3.5% and 19% for predicting no change", "least_change_taken_as_resolved": "7%"}, "dielectric constant κ": {"bar": "missed, with an error in a change of 37% (45% among films), against a bar of 15% and 90% for predicting no change", "least_change_taken_as_resolved": "45%"}, "Tauc gap": {"bar": "missed, with an error in a change of 23%, against a bar of 9% and 39% for predicting no change", "least_change_taken_as_resolved": "26%"}, "mean bond length": {"bar": "missed, with an error in a change of 2.7% among films, against a bar of 2% and 22% for predicting no change", "least_change_taken_as_resolved": "4%"}, "mean coordination number": {"bar": "missed, with an error in a change of 13% (15% among films), against a bar of 10% and 69% for predicting no change", "least_change_taken_as_resolved": "17%"}}}, "atoms_in_the_cell": {"Mg": 5, "N": 50, "O": 8, "Si": 39}, "density_g_per_cm3": 3.047, "youngs_modulus_gpa": 233.078, "mean_coordination": 4.045, "mean_bond_length_angstrom": 1.776, "formation_energy_ev_per_atom": -1.346, "static_dielectric_constant": 8.492, "refractive_index": 1.992, "tauc_gap_ev": 4.661, "bulk_modulus_gpa": 163.348, "shear_modulus_gpa": 92.331, "electronic_dielectric_constant": 3.858, "hse06_gap_between_levels_at_gamma_ev": 3.606, "failures": [], "structure_from_the_learned_potential": {"cubic_cell_side_angstrom": 10.379, "positions_angstrom": {"Mg": [[1.563, 3.207, 8.289], [3.735, 3.709, 6.809], [7.971, 4.465, 2.238], [8.551, 0.687, 1.315], [7.349, 1.094, 3.794]], "N": [[7.752, 3.155, 8.794], [9.52, 7.396, 3.108], [9.899, 6.381, 5.732], [1.565, 7.797, 8.569], [10.012, 9.15, 5.656], [9.674, 5.519, 8.497], [5.906, 8.103, 7.271], [3.547, 4.43, 2.05], [7.775, 5.957, 9.972], [0.346, 2.45, 9.55], [5.026, 8.794, 4.565], [4.226, 6.86, 2.774], [0.758, 0.302, 7.805], [3.237, 9.683, 6.802], [5.244, 2.495, 7.819], [3.109, 1.044, 8.964], [1.723, 7.678, 1.575], [7.694, 8.069, 5.13], [1.013, 10.233, 0.085], [8.55, 8.06, 7.923], [5.279, 1.817, 2.782], [9.662, 4.541, 3.338], [5.788, 5.179, 8.371], [3.372, 3.662, 9.432], [10.026, 7.575, 0.183], [1.612, 5.898, 3.646], [2.223, 5.861, 9.97], [8.897, 2.215, 4.378], [5.999, 1.104, 5.333], [5.057, 9.389, 1.644], [3.709, 9.005, 9.659], [0.299, 9.678, 2.628], [1.503, 3.07, 3.936], [5.165, 1.676, 0.313], [2.844, 0.614, 1.47], [10.333, 1.87, 1.94], [4.578, 3.543, 5.036], [0.852, 0.69, 5.05], [5.886, 4.467, 0.937], [1.349, 4.052, 1.305], [2.28, 8.634, 4.215], [2.385, 2.232, 6.644], [3.438, 0.884, 4.509], [7.18, 3.817, 6.153], [8.852, 0.495, 9.677], [8.888, 1.433, 6.907], [6.786, 0.275, 8.005], [6.321, 4.824, 3.391], [3.665, 6.85, 7.635], [5.623, 6.123, 5.744]], "O": [[7.986, 9.846, 2.888], [9.189, 4.049, 0.573], [5.167, 6.881, 0.098], [6.741, 7.619, 2.732], [9.969, 3.75, 6.445], [6.613, 8.794, 9.807], [1.605, 5.073, 7.303], [7.531, 2.365, 1.73]], "Si": [[1.376, 7.319, 10.299], [7.039, 8.949, 8.236], [5.141, 8.536, 0.106], [2.009, 4.357, 2.88], [9.008, 6.994, 9.265], [8.126, 1.387, 8.477], [10.239, 5.983, 3.957], [9.057, 7.861, 6.195], [2.706, 10.343, 10.227], [8.665, 2.853, 5.9], [4.794, 1.961, 4.443], [5.986, 2.746, 1.414], [5.235, 8.232, 2.926], [0.068, 8.116, 1.822], [6.076, 7.819, 5.557], [0.113, 0.766, 9.338], [2.266, 6.217, 8.329], [4.528, 0.708, 1.685], [4.274, 2.245, 9.332], [3.127, 8.455, 8.068], [6.121, 5.614, 10.069], [6.525, 3.741, 7.747], [2.393, 0.722, 7.448], [0.73, 9.509, 4.325], [4.999, 5.255, 2.411], [1.089, 0.514, 1.703], [5.959, 4.574, 5.002], [2.534, 7.252, 3.064], [5.871, 1.139, 6.933], [10.293, 5.246, 6.926], [3.522, 9.573, 5.035], [10.15, 2.904, 3.501], [0.158, 3.079, 0.693], [8.05, 8.306, 3.448], [10.173, 0.347, 6.392], [2.766, 4.453, 0.433], [2.07, 1.854, 4.987], [5.286, 6.477, 7.374], [8.653, 4.491, 9.48]]}}, "structure_relaxed_by_dft": {"cubic_cell_side_angstrom": 10.368, "positions_angstrom": {"Mg": [[1.559, 3.206, 8.267], [3.736, 3.694, 6.804], [7.963, 4.478, 2.216], [8.546, 0.676, 1.312], [7.336, 1.114, 3.755]], "N": [[7.736, 3.147, 8.785], [9.512, 7.387, 3.113], [9.888, 6.372, 5.723], [1.577, 7.796, 8.572], [9.999, 9.141, 5.649], [9.657, 5.518, 8.484], [5.902, 8.097, 7.266], [3.542, 4.432, 2.042], [7.764, 5.948, 9.962], [0.335, 2.453, 9.537], [5.025, 8.796, 4.56], [4.226, 6.853, 2.775], [0.756, 0.29, 7.797], [3.252, 9.679, 6.795], [5.238, 2.484, 7.808], [3.09, 1.051, 8.957], [1.724, 7.676, 1.573], [7.688, 8.068, 5.127], [1.013, 10.226, 0.086], [8.542, 8.053, 7.911], [5.275, 1.824, 2.778], [9.649, 4.534, 3.328], [5.78, 5.17, 8.361], [3.372, 3.67, 9.403], [10.006, 7.571, 0.192], [1.608, 5.889, 3.638], [2.194, 5.847, 9.962], [8.889, 2.203, 4.382], [6.008, 1.117, 5.322], [5.055, 9.379, 1.644], [3.721, 9.007, 9.647], [0.303, 9.667, 2.633], [1.496, 3.062, 3.925], [5.152, 1.68, 0.312], [2.846, 0.614, 1.475], [10.319, 1.865, 1.938], [4.572, 3.546, 5.024], [0.861, 0.686, 5.055], [5.882, 4.458, 0.937], [1.351, 4.033, 1.297], [2.278, 8.621, 4.214], [2.384, 2.231, 6.634], [3.435, 0.881, 4.496], [7.175, 3.824, 6.143], [8.843, 0.484, 9.669], [8.88, 1.431, 6.912], [6.774, 0.275, 7.995], [6.317, 4.808, 3.381], [3.666, 6.843, 7.63], [5.624, 6.122, 5.733]], "O": [[7.98, 9.837, 2.876], [9.166, 4.044, 0.578], [5.165, 6.874, 0.103], [6.739, 7.603, 2.736], [9.956, 3.742, 6.446], [6.618, 8.779, 9.803], [1.599, 5.073, 7.287], [7.529, 2.347, 1.742]], "Si": [[1.366, 7.311, 10.292], [7.036, 8.946, 8.229], [5.142, 8.529, 0.11], [2.004, 4.349, 2.873], [8.989, 6.991, 9.259], [8.108, 1.381, 8.48], [10.228, 5.973, 3.955], [9.046, 7.85, 6.188], [2.706, 10.331, 10.218], [8.648, 2.843, 5.902], [4.791, 1.959, 4.439], [5.986, 2.742, 1.412], [5.233, 8.226, 2.925], [0.067, 8.112, 1.826], [6.069, 7.817, 5.551], [0.112, 0.763, 9.326], [2.268, 6.211, 8.323], [4.526, 0.71, 1.689], [4.265, 2.241, 9.315], [3.138, 8.447, 8.059], [6.112, 5.603, 10.057], [6.515, 3.734, 7.732], [2.383, 0.719, 7.438], [0.73, 9.495, 4.325], [4.993, 5.25, 2.411], [1.093, 0.514, 1.706], [5.958, 4.575, 4.996], [2.534, 7.242, 3.06], [5.836, 1.112, 6.922], [10.281, 5.242, 6.918], [3.517, 9.566, 5.027], [10.131, 2.897, 3.498], [0.147, 3.075, 0.694], [8.046, 8.299, 3.451], [10.157, 0.346, 6.386], [2.76, 4.448, 0.425], [2.071, 1.857, 4.978], [5.283, 6.469, 7.363], [8.644, 4.482, 9.464]]}}, "run_times": ["melt and quench on the learned potential PET-MAD-S 1.6 (with VASP's single points, to correct its pressure), 6 runs (97 to 102 atoms): 5,486 to 6,219 s each on 4 vCPUs (AMD EPYC, Intel Xeon).", "r²SCAN+rVV10 relaxation in VASP, 6 runs (97 to 102 atoms): 176 to 424 s each on 16 vCPUs (AMD EPYC, Intel Xeon).", "r²SCAN response to a field in VASP, 4 runs (97 to 102 atoms): 412 to 898 s each on 16 vCPUs (AMD EPYC).", "r²SCAN+rVV10 force constants in VASP, 4 runs (97 to 102 atoms): 405 to 697 s each on 16 vCPUs (AMD EPYC, Intel Xeon).", "r²SCAN+rVV10 elastic constants in VASP, 6 runs (97 to 102 atoms): 498 to 778 s each on 16 vCPUs (AMD EPYC, Intel Xeon).", "HSE06 levels in VASP, 4 runs (97 to 102 atoms): 107 to 198 s each on 16 vCPUs (AMD EPYC, Intel Xeon).", "r²SCAN optical spectrum in VASP, 4 runs (97 to 102 atoms): 346 to 650 s each on 16 vCPUs (AMD EPYC, Intel Xeon)."]}